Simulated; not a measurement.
{"formula": "LaB6", "space_group": "Pm-3m", "property": "the elastic constants, and the bulk, shear and Young's moduli", "method": {"name": "small strains, starting from the crystal as relaxed in vdW-DF2", "program": "VASP 6.6.1", "run_in": "vdW-DF2", "as_run": ["VASP strained the relaxed crystal, in vdW-DF2."], "in_general": "The cell is strained slightly along each independent direction, its atoms are relaxed, and the elastic constants are read from the stresses, in the ground state's own method and magnetic order. The moduli are Hill's means for a dense polycrystal at 0 K. They say how a perfect crystal gives at first, and nothing of when it yields or breaks. Our DFT code, VASP or ABINIT gives the forces and stresses, and our own scripts fit the constants to them. Outside our DFT code they also relax the atoms, and they correct VASP's stress for its cutoff."}, "notes": ["VASP strained the relaxed crystal, in vdW-DF2."], "values": {"bulk_modulus_in_GPa": 165, "shear_modulus_in_GPa": 126, "Young's_modulus_in_GPa": 301}, "structure": {"cell": {"a": 4.195}, "sites": [["La", "1a", 0, 0, 0], ["B", "6f", 0.2004, 0.5, 0.5]], "relaxed_in": "vdW-DF2", "starting_structure": "a measured one from the Crystallography Open Database"}, "notes_on_the_results": {"notes": ["Elastic constants in GPa (atoms relaxed under strains of about 2%): C₁₁ = 437, C₁₂ = 28.6, C₄₄ = 89.9.", "A polycrystal, by Hill's mean: bulk modulus 165 GPa, shear modulus 126 GPa, Young's modulus 301 GPa, Poisson's ratio 0.20."]}, "run_times": {"this_calculation": ["The learned potential PET-OMat, finite-difference Hessian to precondition DFT's relaxation, 2 runs (7 atoms): 13 s each on 4 vCPUs (AMD EPYC).", "VASP, vdW-DF2 relaxation in a fixed cell for the elastic constants, 2 runs (7 atoms, 16×16×16 k-mesh): 4.7 min (4 steps) and 5.2 min (3 steps) on 16 vCPUs (AMD EPYC).", "Together these used 2.7 vCPU-hours."]}}